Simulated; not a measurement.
{"formula": "GdAl2", "space_group": "Fd-3m", "property": "the elastic constants, and the bulk, shear and Young's moduli", "method": {"name": "small strains, starting from the crystal as relaxed in r²SCAN+D4", "program": "our DFT code", "run_in": "r²SCAN+D4", "as_run": ["Our DFT code strained the relaxed crystal, in r²SCAN+D4."], "in_general": "The cell is strained slightly along each independent direction, its atoms are relaxed, and the elastic constants are read from the stresses, in the ground state's own method and magnetic order. The moduli are Hill's means for a dense polycrystal at 0 K. They say how a perfect crystal gives at first, and nothing of when it yields or breaks. Our DFT code, VASP or ABINIT gives the forces and stresses, and our own scripts fit the constants to them. Outside our DFT code they also relax the atoms, and they correct VASP's stress for its cutoff."}, "notes": ["Our DFT code strained the relaxed crystal, in r²SCAN+D4."], "structure": {"origin_choice": 2, "cell": {"a": 7.862}, "sites": [["Gd", "8a", 0.125, 0.125, 0.125], ["Al", "16d", 0.5, 0.5, 0.5]], "relaxed_in": "r²SCAN+D4", "starting_structure": "a calculated one from the Materials Project"}, "values": {"bulk_modulus_in_GPa": 83, "shear_modulus_in_GPa": 70, "Young's_modulus_in_GPa": 165}, "notes_on_the_results": {"notes": ["Elastic constants in GPa (atoms relaxed under strains of about 2%): C₁₁ = 182, C₁₂ = 34.5, C₄₄ = 68.3.", "A polycrystal, by Hill's mean: bulk modulus 83.5 GPa, shear modulus 70.4 GPa, Young's modulus 165 GPa, Poisson's ratio 0.17.", "A scan of these strained cells with the program dftd4 found no sharp step in D4."]}, "run_times": {"this_calculation": ["Our DFT code, r²SCAN+D4 relaxation in a fixed cell for the elastic constants, 3 runs (6 atoms, 12×12×12 k-mesh, spin-polarised): from 9 s to 47 s (both of those: 1 step) on 16 vCPUs (AMD EPYC), summing to 97 s.", "dftd4, D4 dispersion coefficients under strain (6 atoms): 1 s on 4 vCPUs (Intel Xeon).", "Together these used 26 vCPU-minutes."]}}